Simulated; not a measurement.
{"formula": "Y3CoIn3Si2", "space_group": "P-62m", "property": "electric field gradients and quadrupole couplings", "method": {"name": "r²SCAN", "program": "dft", "known_error": "In our tests on 74 crystals, none a known magnet or with a U, 83 quadrupole couplings lay typically 10% from the measured ones, but small ones can be far off, and in four salts with nearly degenerate d orbitals Fe's Mössbauer splittings were mostly 1.6 to 3 times too large."}, "notes": ["The gradients are for atoms at rest. Vzz is the tensor's principal value of largest size. A coupling is the size of eQVzz/h, for the isotope's tabulated quadrupole moment Q (Stone, IAEA, INDC(NDS)-0833, 2021).", "Spin–orbit coupling is left out, which can move the gradients at and beside In. In our tests it moved some heavy elements' by next to nothing, and Bi's in Bi₂Se₃ by over half.", "The gradients are those of the magnetic state, whose order, uneven filling of the orbitals or slight distortion can give a site a gradient or an asymmetry that the structure's symmetry forbids. Where it makes a site's atoms differ, the largest is given. An NQR line leaves out the hyperfine field of that order, which would split it.", "The remaining notes are on the crystal's structure and ground state.", "r²SCAN puts the magnetic metals Cr, Fe and Co too low in energy beside many of their compounds, so one that has been made can seem unstable, most of all where that element is among its competing phases."], "caution": "Some of these results are doubtful; see the notes after them.", "values": {"sites": {"Y": {"Vzz_1e21_V_per_m2": 1.43, "asymmetry": 0.84}, "Co": {"Vzz_1e21_V_per_m2": 5.63, "asymmetry": 0.0, "isotope": "59Co", "quadrupole_coupling_size_MHz": 57.2, "highest_NQR_line_MHz": 12.3}, "In": {"Vzz_1e21_V_per_m2": -12.6, "asymmetry": 0.12, "Vzz_axis": "along c", "isotope": "115In", "quadrupole_coupling_size_MHz": 235, "highest_NQR_line_MHz": 39.2}, "Si": {"Vzz_1e21_V_per_m2": -3.47, "asymmetry": 0.0}}}, "structure": {"cell": {"a": 7.199, "c": 4.23}, "sites": [["Y", "3f", 0.4023, 0, 0], ["Co", "1a", 0, 0, 0], ["In", "3g", 0.7566, 0, 0.5], ["Si", "2d", "1/3", "2/3", 0.5]], "relaxed_in": "r²SCAN", "starting_structure": "a calculated one from the Alexandria database"}, "ground_state": {"method": "r²SCAN", "program": "dft", "energy_above_hull_meV_per_atom": 106, "magnetic_order": "antiferromagnetic"}, "notes_on_the_results": {"notes": ["By Löwdin's projections, In's p orbital along the axis of Vzz holds 0.94 electrons, and the two across it 0.69 each on average. These counts move charge from anions to cations, so they compare only between sites with like neighbours, and to about 0.03 electron. In our tests such counts followed large changes of a gradient, but not always those of about 10%.", "At Y, Co and Si, a coarser mesh of k-points may change the gradient by up to a quarter, or by 0.04 × 10²¹ V/m² where it is small.", "Where the asymmetry is near 1, Vzz's sign and axis say little.", "The remaining notes are on the crystal's structure and ground state.", "Only some starts reach its moments, and DFT often gives such a metal moments that the real one lacks, so this one's may not be real."]}, "run_times": {"this_property": ["r²SCAN single point with electric field gradients, 2 runs (18 atoms, spin-polarised): 33 s (294 k-points) and 35 s (648 k-points) on 16 vCPUs (AMD EPYC).", "r²SCAN single point (18 atoms, 294 k-points, spin-polarised): 74 s on 16 vCPUs (Intel Xeon).", "Together these used 38 vCPU-minutes."]}}